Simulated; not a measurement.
{"formula": "AlTiN2", "space_group": "P4/mmm", "property": "a calculation that gave no result", "of": {"calculation": "a core-hole calculation", "settings": {"element": "Ti", "functional": "hse06"}}, "method": {"name": "a core-hole calculation in HSE06, for the crystal as relaxed in r²SCAN", "program": "dft"}, "caution": "The crystal's structure or ground state is in some doubt; see the notes after the results.", "structure": {"cell": {"a": 2.927, "c": 4.204}, "sites": [["Al", "1a", 0, 0, 0], ["Ti", "1d", 0.5, 0.5, 0.5], ["N", "1b", 0, 0, 0.5], ["N", "1c", 0.5, 0.5, 0]], "relaxed_in": "r²SCAN", "starting_structure": "an ordered model of a disordered alloy, made by putting other elements into a structure from the Materials Project or the Crystallography Open Database and relaxing it with the learned potential PET-OMat"}, "ground_state": {"method": "r²SCAN", "program": "dft", "energy_above_hull_meV_per_atom": 267, "magnetic_order": "none"}, "notes_on_the_results": {"notes": ["The DFT code gave no binding energy, since with the hole the supercell's moments or occupations changed by more than it allows for a hole.", "The remaining notes are on the crystal's structure and ground state.", "Another structure of this formula, one from the Materials Project in space group R-3m, lies 50 meV per atom below the crystal."]}, "run_times": {"this_calculation": ["HSE06 single point (4 atoms, 720 k-points): 27 s on 16 vCPUs (AMD EPYC).", "HSE06 ΔSCF core-level binding energy from a ground state and a spin-polarised core-hole run, with its final state rejected (64 atoms, 45 k-points): 19 min on 32 vCPUs (AMD EPYC).", "Together these used 10 vCPU-hours."]}}